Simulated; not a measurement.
{"property": "binding energies and charge levels of a defect pair", "host": "diamond", "formula": "C", "space_group": "Fd-3m", "defect": "B on a site of C next to an interstitial C", "symbol": "B_C–C_i", "method": "The defects' values and the gaps are calculated by DFT, and not measured. The main ones are the hybrid HSE06's, with r²SCAN's beside them where those were obtained. The program is the DFT code, a plane-wave PAW code, at 420 eV, with one mean-value k-point in each supercell. In every functional the cell is held at r²SCAN's lattice, and the host's sites and the distances between them are r²SCAN's. At each charge r²SCAN relaxed many starts in the small cell (sites, bonds made or broken, spins and random moves), and the best of those in the main cell. HSE06 then relaxed the best few at the charges that might be stable, with further starts where a carrier might settle on one atom. In the main cell the lowest states' energies add r²SCAN's change from that k-point to a 2×2×2 mesh. Charged cells have Kumagai and Oba's correction (Phys. Rev. B 89, 195205), by our own code, with the static permittivity. Band edges are the perfect crystal's in the same functional, a hybrid's from a coarse mesh plus r²SCAN's change to a fine one, and they aren't shifted to the measured gap. As a check of the size, r²SCAN's lowest structures were relaxed again in the large cell. There is no spin–orbit coupling, dispersion term or vibrational energy. Each run's spin is collinear and fixed. Open shells with no net spin were tried only on dangling bonds in a covalent crystal, or where some moments had turned over by themselves. Holes on separate anions were mostly tried only with parallel spins, so their net spin is undecided.", "known_error": "Against 60 measured levels of pairs, most of them in Si and none a deep one in an oxide, this method's HSE06 missed by 0.09 eV on average and by at most 0.42, so close levels or spins may be in the wrong order, and 14 of the 60 came out metastable or at or beyond a band's edge. Against 18 measured binding energies HSE06 missed by 0.21 eV on average and by at most 0.74, nearly always binding too strongly. Other functionals' values weren't checked against measurements. Levels in wide-gap oxides and nitrides are probably less sure, since they move with the share of exact exchange. The large cell moved about 95% of r²SCAN's levels and bindings by 0.09 eV or less, though it tends to move a layered host's further. Searching 61 defects again, with three times the random moves, found a lower state in HSE06 for 5 of them, by 0.2 to 0.5 eV, and at 7 of 183 stable charges.", "definitions": "The two parts are nearest neighbours of their kinds of site, and an interstitial lies beside its partner or on an atom beside it. A binding energy is the separate parts' energy less the pair's, so it's positive where they attract. At a fixed charge the parts share it in the cheapest way that their counted states allow, which may leave a hole (h⁺) or an electron (e⁻) to the crystal. At a given Fermi level each has its own stable charge, and electrons come and go at that level. A neutral defect is the lowest of its neutral state and its charged ones with their carriers given to the crystal, at the band's edge or self-trapped. Each charge has the lowest sites, shape and spin that were found for it, so a level may join states on unlike sites. Levels are thermodynamic. Stable charges, structures and unlabelled values are HSE06's. A level at or just beyond an edge is of a localised state, and may lie inside the real gap, above all where HSE06's is too narrow. Another functional's values are for the same charges, from its own valence band, and may lie outside its own gap. They're left out where no such state was obtained in it, or its lowest isn't counted. A state isn't counted if a carrier has over 30% of its weight spread on the far half of the atoms, so shallow, hydrogen-like levels are missing, and such a donor or acceptor shows as charged across the gap. Nor is one in which the host breaks down at an extreme charge, by joining its anions with more holes than the parts bring or by further atoms leaving their sites, though most that have a milder charge's shape do count, as do most pairs with v_O at +2. Such states weren't searched in full. A state's energy is its cell's less the perfect cell's, with its electrons exchanged at the valence band's top and no reservoir for its atoms. Its nearest atoms are in Å from its middle. An atom's moment is the spin in its share of the cell, which can be a neighbour's dangling bond's. A small v is a vacancy.", "notes_with_values_in_HSE06_unless_they_name_another_method": ["Some of these results are doubtful; see the notes after them."], "band_gap_eV": {"HSE06": 5.3, "r2SCAN": 4.36}, "binding_energies": {"at_fixed_charge": [{"reaction": "B_C(-1) + C_i(+1) + h⁺ → B_C–C_i(+1)", "binding_eV": {"HSE06": 2.84}}, {"reaction": "B_C(-1) + C_i(+1) → B_C–C_i(0)", "binding_eV": {"HSE06": 1.64, "r2SCAN": 1.61, "r2SCAN_in_the_large_cell": 1.62}}, {"reaction": "B_C(-1) + C_i(0) → B_C–C_i(-1)", "binding_eV": {"HSE06": 0.35, "r2SCAN": 0.36, "r2SCAN_in_the_large_cell": 0.36}}, {"reaction": "B_C(-1) + C_i(-1) → B_C–C_i(-2)", "binding_eV": {"HSE06": -0.5, "r2SCAN": -0.48, "r2SCAN_in_the_large_cell": -0.47}}], "by_fermi_level_in_HSE06": [{"fermi_level": "the valence band's top", "reaction": "B_C(-1) + C_i(+1) → B_C–C_i(+1) + e⁻", "binding_eV": {"HSE06": 2.84}}, {"fermi_level": "mid-gap", "reaction": "B_C(-1) + C_i(0) → B_C–C_i(-1)", "binding_eV": {"HSE06": 0.35}}, {"fermi_level": "the conduction band's bottom", "reaction": "B_C(-1) + C_i(-2) → B_C–C_i(-2) + e⁻", "binding_eV": {"HSE06": -0.54}}], "between_neutral_defects_in_HSE06": {"binding_eV": {"HSE06": 2.74}, "with_their_carriers_in_the_crystal": ["B_C(-1)"]}}, "stable_charges_in_HSE06": [1, 0, -1, -2], "charge_transition_levels": [{"transition": "(+1/0)", "above_valence_band_eV": {"HSE06": 1.2, "r2SCAN": 0.71, "r2SCAN_in_the_large_cell": 0.7}, "below_conduction_band_in_HSE06_eV": 4.11}, {"transition": "(0/-1)", "above_valence_band_eV": {"HSE06": 2.39, "r2SCAN": 1.84, "r2SCAN_in_the_large_cell": 1.83}, "below_conduction_band_in_HSE06_eV": 2.92}, {"transition": "(-1/-2)", "above_valence_band_eV": {"HSE06": 5.08, "r2SCAN": 4.51, "r2SCAN_in_the_large_cell": 4.48}, "below_conduction_band_in_HSE06_eV": 0.23}], "parts_alone": {"B_C": {"stable_charges_in_HSE06": [-1], "charge_transition_levels": []}, "C_i": {"stable_charges_in_HSE06": [1, 0, -1, -2], "charge_transition_levels": [{"transition": "(+1/0)", "above_valence_band_eV": {"HSE06": 1.1, "r2SCAN": 0.59, "r2SCAN_in_the_large_cell": 0.58}, "below_conduction_band_in_HSE06_eV": 4.21}, {"transition": "(0/-1)", "above_valence_band_eV": {"HSE06": 4.23, "r2SCAN": 3.67, "r2SCAN_in_the_large_cell": 3.65}, "below_conduction_band_in_HSE06_eV": 1.08}, {"transition": "(-1/-2)", "above_valence_band_eV": {"HSE06": 5.27, "r2SCAN": 4.73, "r2SCAN_in_the_large_cell": 4.67}, "below_conduction_band_in_HSE06_eV": 0.03}]}}, "states": [{"method": "HSE06, with r²SCAN's change to the finer mesh in its energy", "charge": 3, "stable_for_fermi_levels_eV": null, "net_spin_μB": 0, "structure": "One B lies between the sites, with 10 C at 1.60 to 1.86 Å.", "energy_eV": {"HSE06": -145.156}, "of_which_Kumagai_Oba_correction_eV": 3.037}, {"method": "HSE06, with r²SCAN's change to the finer mesh in its energy", "charge": 2, "stable_for_fermi_levels_eV": null, "net_spin_μB": 1, "structure": "One B lies between the sites, with 6 C at 1.57 to 1.58 Å. Its largest moments, in μB, are 0.52 on B.", "energy_eV": {"HSE06": -145.586}, "of_which_Kumagai_Oba_correction_eV": 1.402}, {"method": "HSE06, with r²SCAN's change to the finer mesh in its energy", "charge": 1, "stable_for_fermi_levels_eV": [0.0, 1.2], "net_spin_μB": 0, "structure": "One B lies 0.69 Å from a 4-fold site of C, with 3 C at 1.33 to 1.46 Å. Of the host's other atoms, these have drawn apart: C–C from 1.54 to 2.22 Å and C–C from 1.54 to 2.22 Å.", "energy_eV": {"HSE06": -146.508}, "of_which_Kumagai_Oba_correction_eV": 0.384, "nearest_atoms": ["B 0.00 0.00 0.00", "C 0.00 -1.33 0.00", "C -0.99 0.38 -1.00", "C 1.00 0.38 0.99"], "next_state_found": {"method": "HSE06, with r²SCAN's change to the finer mesh in its energy", "higher_by_eV": {"HSE06": 0.04}, "net_spin_μB": 0, "structure": "One B lies on a 4-fold site of C, with 5 C at 1.50 to 1.90 Å. One C lies 0.71 Å from a 4-fold site of C, with 2 C at 1.26 to 1.35 Å and 1 B at 1.50 Å. Those two atoms are 1.50 Å apart. Of the host's other atoms, these have drawn apart: C–C from 1.54 to 2.30 Å."}}, {"method": "HSE06, with r²SCAN's change to the finer mesh in its energy", "charge": 0, "stable_for_fermi_levels_eV": [1.2, 2.39], "net_spin_μB": 1, "structure": "One B lies on a 4-fold site of C, with 5 C at 1.54 to 1.90 Å. One C lies 0.70 Å from a 4-fold site of C, with 2 C at 1.25 to 1.35 Å and 1 B at 1.54 Å. Those two atoms are 1.54 Å apart. Of the host's other atoms, these have drawn apart: C–C from 1.54 to 2.33 Å. Its largest moments, in μB, are 0.65 on C.", "energy_eV": {"HSE06": -145.31}, "of_which_Kumagai_Oba_correction_eV": 0, "nearest_atoms": ["C -0.54 0.16 -0.53", "B 0.54 -0.16 0.53", "C -0.27 1.35 -0.29", "C -1.42 -0.32 -1.44", "C -0.43 -1.01 1.42", "C 1.43 -1.00 -0.45", "C 1.40 0.89 1.39", "C -2.26 -1.07 -0.43", "C -0.42 -1.07 -2.27"], "next_state_found": {"method": "HSE06, with r²SCAN's change to the finer mesh in its energy", "higher_by_eV": {"HSE06": 0.11}, "net_spin_μB": 1, "structure": "One B lies on a 4-fold site of C, with 5 C at 1.58 to 2.06 Å. One C lies 0.69 Å from a 4-fold site of C, with 3 C at 1.30 to 1.44 Å. Those two atoms are 2.06 Å apart. Of the host's other atoms, these have drawn apart: C–C from 1.54 to 2.18 Å and C–C from 1.54 to 2.15 Å. Its largest moments, in μB, are 0.59 on C and 0.10 on C."}}, {"method": "HSE06, with r²SCAN's change to the finer mesh in its energy", "charge": -1, "stable_for_fermi_levels_eV": [2.39, 5.08], "net_spin_μB": 0, "structure": "One B lies on a 4-fold site of C, with 4 C at 1.60 to 1.62 Å. One C lies 0.66 Å from a 4-fold site of C, with 3 C at 1.30 to 1.41 Å. Those two atoms are 2.58 Å apart. Of the host's other atoms, these have drawn apart: C–C from 1.54 to 2.23 Å and C–C from 1.54 to 2.19 Å. Its largest moments, in μB, are -0.64 on C and 0.64 on C. With opposed moments it may be a broken-symmetry stand-in, in which case the true spin state and the gaps to other spins may differ.", "energy_eV": {"HSE06": -142.923}, "of_which_Kumagai_Oba_correction_eV": 0.243, "nearest_atoms": ["C 0.88 0.32 0.88", "B -0.88 -0.32 -0.88", "C 0.85 -0.98 0.85", "C 1.82 0.78 1.82", "C -0.05 0.80 -0.06", "C -1.82 -1.26 0.01", "C 0.01 -1.26 -1.82", "C -1.82 0.58 -1.82"], "next_state_found": {"method": "HSE06, with r²SCAN's change to the finer mesh in its energy", "higher_by_eV": {"HSE06": 0.02}, "net_spin_μB": 2, "structure": "One B lies on a 4-fold site of C, with 4 C at 1.60 to 1.62 Å. One C lies 0.66 Å from a 4-fold site of C, with 3 C at 1.30 to 1.41 Å. Those two atoms are 2.58 Å apart. Of the host's other atoms, these have drawn apart: C–C from 1.54 to 2.23 Å and C–C from 1.54 to 2.19 Å. Its largest moments, in μB, are 0.66 on C and 0.66 on C."}}, {"method": "HSE06, with r²SCAN's change to the finer mesh in its energy", "charge": -2, "stable_for_fermi_levels_eV": [5.08, 5.3], "net_spin_μB": 1, "structure": "One B lies on a 4-fold site of C, with 4 C at 1.60 to 1.62 Å. One C lies 0.66 Å from a 4-fold site of C, with 3 C at 1.30 to 1.40 Å. Those two atoms are 2.57 Å apart. Of the host's other atoms, these have drawn apart: C–C from 1.54 to 2.22 Å and C–C from 1.54 to 2.18 Å. Its largest moments, in μB, are 0.64 on C.", "energy_eV": {"HSE06": -137.843}, "of_which_Kumagai_Oba_correction_eV": 1.09, "nearest_atoms": ["C 0.88 0.32 0.89", "B -0.88 -0.32 -0.89", "C 0.85 -0.98 0.84", "C 1.81 0.78 1.81", "C -0.05 0.79 -0.05", "C -1.82 -1.26 0.00", "C 0.01 -1.26 -1.82", "C -1.82 0.58 -1.83"], "next_state_found": {"method": "HSE06, with r²SCAN's change to the finer mesh in its energy", "higher_by_eV": {"HSE06": 0.05}, "net_spin_μB": 1, "structure": "One B lies on a 4-fold site of C, with 4 C at 1.60 to 1.62 Å. One C lies 0.72 Å from a 4-fold site of C, with 4 C at 1.33 to 1.59 Å. Those two atoms are 2.59 Å apart. Of the host's other atoms, these have drawn apart: C–C from 1.54 to 2.32 Å, C–C from 1.54 to 2.23 Å and C–C from 1.54 to 2.20 Å. Its largest moments, in μB, are 0.65 on C."}}, {"method": "HSE06, with r²SCAN's change to the finer mesh in its energy", "charge": -3, "stable_for_fermi_levels_eV": null, "net_spin_μB": 0, "structure": "One B lies on a 4-fold site of C, with 4 C at 1.60 to 1.62 Å. One C lies 0.71 Å from a 4-fold site of C, with 4 C at 1.33 to 1.57 Å. Those two atoms are 2.56 Å apart. Of the host's other atoms, these have drawn apart: C–C from 1.54 to 2.35 Å, C–C from 1.54 to 2.19 Å and C–C from 1.54 to 2.26 Å.", "energy_eV": {"HSE06": -132.068}, "of_which_Kumagai_Oba_correction_eV": 2.465}], "search": {"charges_tried": [-3, -2, -1, 0, 1, 2, 3], "r2SCAN_relaxations_in_the_small_cell": 400, "r2SCAN_relaxations_in_the_main_cell": 43, "HSE06_relaxations": 25}, "host_crystal": {"lattice": "relaxed in r²SCAN", "primitive_cell_Å": ["0.0000 1.7800 -1.7800", "-1.7800 -1.7800 0.0000", "0.0000 1.7800 1.7800"], "atoms_Å": ["C -1.3350 0.4450 -1.3350", "C -0.4450 1.3350 1.3350"], "static_permittivity_in_r2SCAN_xx_yy_zz": [5.8, 5.8, 5.8], "supercells": {"small": {"atoms": 96, "nearest_image_Å": 8.7}, "main": {"atoms": 216, "nearest_image_Å": 10.7, "matrix": [[-3, 0, 3], [-3, 0, -3], [-3, -6, -3]], "k_point": [0.23, -0.23, -0.25]}, "large": {"atoms": 512, "nearest_image_Å": 14.2}}}, "notes_on_the_results": {"notes_with_values_in_HSE06_unless_they_name_another_method": ["B_C–C_i(-1) has another spin within 0.1 eV, so its spin is undecided.", "B_C(0) has a state whose carrier is too diffuse for this cell (32% of it is on the far half of the atoms), which isn't counted. As the cell gives it, it would be stable by up to 0.30 eV, so a level near that band may be missing.", "C_i(0) has another spin within 0.1 eV, so its spin is undecided."]}, "run_times": ["search of many r²SCAN relaxations, four at a time, in the small cell, 12 runs (96 to 97 atoms): 278 to 1,007 s each on 16 vCPUs (AMD EPYC).", "r²SCAN relaxation, in the main cell, 44 runs: 29 to 451 s each on 8 vCPUs (AMD EPYC, Intel Xeon).", "HSE06 band edges, in the primitive cell (2 atoms): 8 s on 32 vCPUs (AMD EPYC).", "r²SCAN band edges, in the primitive cell, 2 runs (2 atoms): 6 to 27 s each on 32 vCPUs (AMD EPYC).", "HSE06 relaxation, in the main cell, 26 runs: 4 to 15 s each on one H100.", "r²SCAN single point, in the main cell on 2×2×2 k-points, 33 runs: 36 to 150 s each on 16 vCPUs (AMD EPYC).", "r²SCAN single point, in the main cell, 13 runs: 20 to 60 s each on 8 vCPUs (AMD EPYC, Intel Xeon).", "r²SCAN relaxation, in the large cell: 44 s on 32 vCPUs (AMD EPYC).", "r²SCAN relaxation, in the large cell, 4 runs: 6 to 9 s each on one H100."]}